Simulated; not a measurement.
{"formula": "CaBi6V4O20", "space_group": "P-1", "property": "point defect", "of": {"defect": "N on O's site", "site": ["O", "2i", 0.0611, 0.8052, 0.4214]}, "method": {"name": "DD-RSH-CAM supercell at one k-point, with the atoms held where r²SCAN left them after a search in PBEsol, and corrected for its size", "program": "VASP 6.6.1, with our DFT code for the band gap and the permittivities, and pydefect 0.10.1 for the correction", "known_error": "Four deep acceptors' levels were 0.4 to 1.2 eV deeper than measured."}, "notes": ["Only the nearest neighbours are listed, so longer bonds may be left out.", "The remaining notes are on the crystal's structure and ground state.", "With spin–orbit coupling a gap in r²SCAN is usually too narrow, so it needn't be nearer the real one than the gap without."], "caution": "Some of these results are doubtful; see the notes after them.", "structure": {"cell": {"a": 7.069, "b": 7.882, "c": 9.441, "alpha": 106.35, "beta": 94.35, "gamma": 112.91}, "sites": [["Ca", "1a", 0, 0, 0], ["Bi", "2i", 0.1975, 0.7113, 0.6714], ["Bi", "2i", 0.3491, 0.1334, 0.5214], ["Bi", "2i", 0.4205, 0.7896, 0.0699], ["V", "2i", 0.0553, 0.2704, 0.7635], ["V", "2i", 0.3363, 0.3845, 0.2543], ["O", "2i", 0.0611, 0.8052, 0.4214], ["O", "2i", 0.0961, 0.2243, 0.2652], ["O", "2i", 0.1181, 0.8355, 0.1341], ["O", "2i", 0.1653, 0.5232, 0.8351], ["O", "2i", 0.2462, 0.1882, 0.7595], ["O", "2i", 0.3366, 0.9094, 0.8939], ["O", "2i", 0.3449, 0.2925, 0.0697], ["O", "2i", 0.3565, 0.6188, 0.3082], ["O", "2i", 0.4488, 0.9651, 0.6286], ["O", "2i", 0.4675, 0.6226, 0.6332]], "relaxed_in": "r²SCAN", "starting_structure": "a calculated one from the Materials Cloud three-dimensional crystals database, as copied in the data set Massive Atomic Diversity"}, "values": {"host_band_gap_eV": 4.95, "stable_charges": null, "transition_levels": [{"charges": "+3/+2", "above_valence_band_eV": 1.05, "below_conduction_band_eV": 3.91}, {"charges": "+2/-1", "above_valence_band_eV": null, "below_conduction_band_eV": null}]}, "ground_state": {"method": "r²SCAN", "program": "our DFT code", "energy_above_hull_meV_per_atom": 0, "magnetic_order": "none"}, "notes_on_the_results": {"notes": ["Charges from +3 to −1 were calculated, in a supercell of 93 atoms whose images lie 10.5 Å apart. There, at one mean-value k-point, away from Γ, VASP relaxed 18 defect structures with PBEsol, and then, with r²SCAN, the best at each charge that the defect held. A relaxation stops, often at its first step in the second functional, once it is predicted to gain under 4 meV more in the first or 8 meV in the second, and that gain is counted. One that runs out of steps may have up to 50 meV left. The size correction (after Kumagai and Oba) uses a static permittivity of 23 to 79 by axis. Of three sites it is on the one that is lowest at a charge of −1, by 0.10 and 0.23 eV in PBEsol. Its other charges were started only there, and on another site its levels may differ. Of the ten sites that O has, only three were calculated.", "VASP then ran DD-RSH-CAM on six of the defect's structures and on the perfect cell, with the atoms held. Those are the states that were stable in r²SCAN or might become so, and the hybrid hasn't tested any other charge. The valence-band top is the perfect cell's highest level, moved by r²SCAN's step from its k-point to the true top, and the gap of 5.0 eV is DD-RSH-CAM's by our DFT code. These values leave out spin–orbit coupling, which narrows the ground state's gap by 0.16 eV. DD-RSH-CAM's share of exact exchange falls from 100% at short range to 20% at long range, which is the inverse of the crystal's electronic permittivity, and is half way between at 0.4 Å. Where a band edge is made of d levels whose shell isn't full, DD-RSH-CAM's gap can be far too wide: by 1 to 3 eV in the monoxides from MnO to NiO (Liu et al., 2020, J. Phys.: Condens. Matter 32, 015502). In our tests it is 0.7 eV too wide in TiO₂, whose shell is empty, and in LiCoO₂, whose cobalt has no moment, it is 6.5 eV where HSE06 gives 4.2.", "The study in r²SCAN has these doubts. The closed shell at a charge of +1 came out unstable beside a stable open one, from whose structure it wasn't started. So a lower form or spin of it may have been missed, and its energy and levels aren't settled. The hybrid ran only on its structures, so a level beside a charge of +1 isn't settled here either.", "As the Fermi level rises through the gap, the defect's charge seems to go from +3 to +2, then −1. (+3/+2) lies 1.05 eV above the valence-band top and 3.91 eV below the conduction-band bottom. (+2/−1) isn't settled, and came out 2.43 eV above the valence-band top and 2.53 eV below the conduction-band bottom. It takes more than one electron at once (negative U), and there the charge +1 lies 0.62 eV higher and 0 lies 0.49 eV higher.", "Counting from the valence-band top, the study from r²SCAN's energies, in HSE06's gap of 4.0 eV, has (+3/+2) at 0.73 eV; (+2/−1) at 1.61 eV. That puts (+3/+2) 3.25 eV and (+2/−1) 2.37 eV below HSE06's conduction-band bottom. Not all of that study's levels are settled.", "At a charge of −1, it has 1 V at 1.72 Å, where O had 1 V at 1.70 Å. At a charge of +2, with one unpaired electron and 88% of the atoms' spin on one N, one V and one O, it has 1 O at 1.34 Å and 1 V at 1.90 Å, where O had 1 V at 1.70 Å, and lies 1.1 Å off the site, and one V atom has moved 0.9 Å away from the defect's site. At a charge of +3, it has 1 O at 1.25 Å, where O had 1 V at 1.70 Å (of which 1 V is now 1.94 Å away), and lies 1.1 Å off the site, and one V atom has moved 1.0 Å away from the defect's site.", "At a charge of +3, DD-RSH-CAM leaves a force of 2.6 eV/Å, net of any in the perfect cell, on an atom, so that state might gain up to some tenths of an eV by relaxing.", "The remaining notes are on the crystal's structure and ground state.", "The ground state's band edges weren't searched for again with spin–orbit coupling, so its gap with that may be too wide.", "Without spin–orbit coupling, a wide gap in r²SCAN of an oxide of Bi is typically within about 10% of the measured edge of absorption."]}, "run_times": {"this_property": ["Our DFT code, r²SCAN DFPT permittivity and Born charges with their ground state (31 atoms, 24 k-points, further k-points of its own for the field's response): 36 s on 16 vCPUs (AMD EPYC).", "Our DFT code, RPA@r²SCAN dielectric matrix at one q-point with its ground state (31 atoms, 2 k-points, 1,896 empty bands, 150 eV screening cutoff): 88 s on 16 vCPUs (AMD EPYC).", "Our DFT code, DD-RSH-CAM single point (31 atoms, 18 k-points): 4.6 min on 16 vCPUs (AMD EPYC).", "Our DFT code, DD-RSH-CAM's screened stand-in single point with band energies (31 atoms, 18 k-points, bands at 4 k-points): 5.8 min on 16 vCPUs (AMD EPYC).", "Our DFT code, r²SCAN single point (31 atoms, 24 k-points): 11 s on 16 vCPUs (AMD EPYC).", "Our DFT code, HSE06 single point with band energies (31 atoms, 18 k-points, bands at 4 k-points): 3.7 min on 16 vCPUs (AMD EPYC).", "Our DFT code, r²SCAN single point with band energies (31 atoms, 48 k-points, bands at 4 k-points): 14 s on 16 vCPUs (AMD EPYC).", "Our DFT code, r²SCAN DFPT Γ-point phonons, permittivity and Born charges with their ground state (31 atoms, 24 k-points, further k-points of its own for the field's response): 2.0 min on 16 vCPUs (AMD EPYC).", "Our DFT code, r²SCAN DFPT Γ-point phonons with their ground state (31 atoms, 100 k-points): 6.3 min on 16 vCPUs (AMD EPYC).", "pydefect, finite-size charge corrections, 29 runs: 2 to 5 s each on 4 vCPUs (AMD EPYC), summing to 77 s.", "Its runs, timed or not, include those on the perfect crystal, and the semilocal search for the defect's structures."]}}